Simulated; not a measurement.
{"formula": "Cs2Ca3(SO4)4", "space_group": "P2_1/c", "property": "elastic stiffness", "method": {"name": "r²SCAN, from the stresses under strains of about 1% with the atoms relaxed, at 0 K", "program": "dft", "known_error": "In our tests of r²SCAN on semiconductors and insulators without moments, the bulk modulus was typically 6% from the measured one (167 crystals), and the shear modulus 4%, mostly too high (57)."}, "notes": ["The constants are the independent ones, in Voigt's notation, with x along a and y in the plane of a and b.", "The first three moduli are a polycrystal's, as Hill's means of Reuss's and Voigt's bounds, and they give the sound speeds and the Debye temperature. The hydrostatic bulk modulus is a single crystal's, in the limit of zero pressure. The minimum conductivity is Cahill's estimate of what vibrations alone would carry in the same solid fully disordered, at high temperature, and isn't the crystal's.", "An elastically stable crystal can still have unstable vibrations.", "The remaining notes are on the crystal's structure and ground state.", "The gap in r²SCAN is typically 20 to 30% too narrow, by our tests."], "values": {"bulk_modulus_GPa": 32.8, "shear_modulus_GPa": 21.1, "young_modulus_GPa": 52.2, "poisson_ratio": 0.23, "elastically_stable": true, "elastic_constants_GPa": {"C11": 37.7, "C12": 18.4, "C13": 24.5, "C22": 56.6, "C23": 25.9, "C33": 94.0, "C44": 24.7, "C55": 18.7, "C66": 34.2, "C15": 8.7, "C25": -2.1, "C35": 1.7, "C46": -3.4}, "density_g_per_cm3": 3.17, "hydrostatic_bulk_modulus_GPa": 29.3, "bulk_modulus_bounds_GPa": [29.3, 36.2], "shear_modulus_bounds_GPa": [18.8, 23.5], "universal_anisotropy_index": 1.5, "bulk_over_shear_modulus": 1.55, "young_moduli_along_x_y_z_GPa": [24.3, 43.2, 73.7], "linear_compressibilities_along_x_y_z_per_TPa": [23.0, 8.72, 2.42], "longitudinal_sound_speed_km_per_s": 4.39, "transverse_sound_speed_km_per_s": 2.58, "mean_sound_speed_km_per_s": 2.86, "debye_temperature_K": 337, "minimum_lattice_thermal_conductivity_W_per_m_K": 0.83}, "structure": {"cell": {"a": 9.939, "b": 9.372, "c": 9.903, "beta": 118.91}, "sites": [["Cs", "4e", 0.3377, 0.1671, 0.4394], ["Ca", "2a", 0, 0, 0], ["Ca", "4e", 0.2444, 0.6283, 0.2422], ["S", "4e", 0.0253, 0.6633, 0.8295], ["S", "4e", 0.393, 0.5603, 0.6467], ["O", "4e", 0.0086, 0.683, 0.3533], ["O", "4e", 0.0771, 0.6574, 0.7108], ["O", "4e", 0.124, 0.0906, 0.7301], ["O", "4e", 0.1408, 0.5968, 0.9736], ["O", "4e", 0.2661, 0.0447, 0.1006], ["O", "4e", 0.3783, 0.6725, 0.7436], ["O", "4e", 0.3867, 0.6253, 0.5079], ["O", "4e", 0.4579, 0.5116, 0.2592]], "relaxed_in": "r²SCAN", "starting_structure": "a measured one from the Crystallography Open Database"}, "ground_state": {"method": "r²SCAN", "program": "dft", "energy_above_hull_meV_per_atom": 12, "magnetic_order": "none"}, "run_times": {"this_property": ["r²SCAN relaxation in a fixed cell for the elastic constants, 9 runs (50 atoms, 3×3×3 k-mesh): from 27 s (3 steps) to 70 s (6 steps) on 16 vCPUs (Intel Xeon), summing to 7.4 min."]}}